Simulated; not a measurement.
{"formula": "Pd5GeBi", "space_group": "P4/mmm", "property": "relaxed structure and formation energy", "method": {"name": "r²SCAN", "program": "dft", "known_error": "On alloys and other crystals with few anions or none in our tests, it missed measured formation enthalpies by 0.05 eV per atom and volumes by 1.5% on average. Its competing phases and elements may have used any of our builds. Put on one zero, their energies agreed within 0.13 meV per atom in nine of ten, but about one magnetic run in fifty ended in another state."}, "notes": ["A learned potential took the relaxation's first steps, and DFT finished it. No distortion of lower symmetry was looked for, except any that an order of spins or orbitals brings, so the crystal may be unstable against one.", "The values with spin–orbit coupling rest on a further run, with no atom moved. All the others leave it out. In our tests on four compounds of Pb, formation energies lay 0.12 eV per atom below measured enthalpies on average without the coupling, and 0.03 below with it.", "The hull is built from a list of measured and predicted phases of these elements, in the same method. Most of those were relaxed by a learned potential and then loosely by DFT, which in a few left the potential's cell as it was.", "In our tests the cohesive energies of 22 transition metals missed by 0.4 eV per atom on average, and a compound carries its elements' errors in proportion.", "Without spin–orbit coupling, which lowers free atoms of Tl, Pb, Bi and Po, the cohesive energy is too high.", "The states at the Fermi level are averaged over about 0.1 eV.", "A label such as Pd1 counts that element's sites, in the structure's order.", "The formation energy is relative to fcc Pd (ferromagnetic in r²SCAN, unlike the real metal; the moments lower that metal by about 10 meV per Pd atom), diamond Ge and rhombohedral Bi.", "Our list of phases has no other structure of this formula, so none was compared."], "structure": {"cell": {"a": 4.05, "c": 7.18}, "sites": [["Pd", "1a", 0, 0, 0], ["Pd", "4i", 0, 0.5, 0.2963], ["Ge", "1b", 0, 0, 0.5], ["Bi", "1c", 0.5, 0.5, 0]], "relaxed_in": "r²SCAN", "before_relaxation": {"source": "a calculated one, made by putting other elements into a structure from the Materials Project or the Crystallography Open Database and relaxing it with the learned potential PET-OMat", "space_group": "P4/mmm", "cell": {"a": 4.092, "c": 7.243}, "sites": [["Pd", "1a", 0, 0, 0], ["Pd", "4i", 0, 0.5, 0.2963], ["Ge", "1b", 0, 0, 0.5], ["Bi", "1c", 0.5, 0.5, 0]]}}, "values": {"formation_energy_eV_per_atom": -0.368, "energy_above_hull_meV_per_atom": 0, "cohesive_energy_eV_per_atom": 4.18, "band_gap_eV": 0.0, "states_at_fermi_level_per_eV_per_atom": 0.39, "unenhanced_sommerfeld_coefficient_mJ_per_K2_per_mol_of_atoms": 0.92, "density_g_per_cm3": 11.47, "volume_Å3_per_atom": 16.83, "magnetic_order": "none", "formation_energy_with_spin_orbit_eV_per_atom": -0.335, "band_gap_with_spin_orbit_eV": 0.0, "states_at_fermi_level_with_spin_orbit_per_eV_per_atom": 0.41, "dimensions_of_bonding": 3, "is_polar": false, "nearest_neighbours_Å": {"Pd–Ge": 2.5, "Pd–Bi": 2.86}, "neighbours": {"Pd1": "4 Bi at 2.86 Å and 8 Pd at 2.94 Å [cuboctahedron]", "Pd2": "2 Ge at 2.50 Å (108° apart), 7 Pd (4 at 2.86, 1 at 2.92 and 2 at 2.94 Å) and 2 Bi at 2.94 Å", "Ge": "8 Pd at 2.50 Å [cube]", "Bi": "12 Pd (4 at 2.86 and 8 at 2.94 Å) [cuboctahedron]"}, "lowest_mixture_of_other_formulas": [{"formula": "Pd21Ge8", "space_group": "I4_1/a", "share_of_atoms": 0.518, "formation_energy_eV_per_atom": -0.468, "structure_is_from": "the Materials Project"}, {"formula": "Pd5Bi2", "space_group": "C2/m", "share_of_atoms": 0.458, "formation_energy_eV_per_atom": -0.256, "structure_is_from": "the Materials Project"}, {"formula": "PdBi", "space_group": "P6_3/mmc", "share_of_atoms": 0.024, "formation_energy_eV_per_atom": -0.298, "structure_is_from": "the Materials Project"}], "energy_above_that_mixture_meV_per_atom": -1}, "notes_on_the_results": {"notes": ["The relaxed crystal is itself among the listed phases, one built by analogy with a form of Pd₅SiBi.", "No lower state came from starting with parallel spins."]}, "run_times": {"relaxation_and_ground_state": ["The learned potential PET-MAD, first guess at the structure, which DFT may not use (7 atoms): 16 s on 4 vCPUs (AMD EPYC).", "r²SCAN single point, 5 runs (7 atoms): from 7 s (294 k-points, light settings) to 15 s (720 k-points) on 4 vCPUs (AMD EPYC), summing to 55 s.", "r²SCAN relaxation (7 atoms, 405 k-points, 6 steps): 17 s on 4 vCPUs (AMD EPYC).", "r²SCAN relaxation (7 atoms, 720 k-points, 4 steps): 8 s on 16 vCPUs (AMD EPYC).", "r²SCAN single point with band energies (7 atoms, 384 k-points, bands at 175 k-points): 24 s on 4 vCPUs (AMD EPYC).", "r²SCAN single point with density of states (7 atoms, 144 k-points, 1,152-point k-mesh for the density of states): 22 s on 4 vCPUs (AMD EPYC).", "r²SCAN+SOC single point with density of states (7 atoms, 144 k-points, 1,152-point k-mesh for the density of states): 16 s on 16 vCPUs (AMD EPYC).", "Together these used 15 vCPU-minutes."]}}